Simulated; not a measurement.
{"step": "CH* → C* + H*", "face": "Ir(111)", "about": "Part of a network of reactions for the thermal atomic layer deposition of Ir on itself. The slab was cut from the crystal at rev-vdW-DF2's lattice (a = 3.859 Å), and is 11.1 Å thick, with its lowest 67% of atoms held. In rev-vdW-DF2's tests of this slab with Cl, CO and an adatom, a finer k-mesh than the energies' moved an energy of adsorption by up to 0.02 eV (1.0%), a wider cell (where the site was the same) by 0.05 eV (2.3%), and more held layers by 0.06 eV (2.9%), where the percentages are of those energies' mean size.", "method": "Plane-wave PAW DFT in our DFT code. rev-vdW-DF2 made the structures and vibrations, from starts that learned potentials proposed, and r²SCAN+rVV10, optB88-vdW and RPBE are single points on those structures. optB88-vdW is close kin to rev-vdW-DF2, so their agreement shows little, and RPBE has no dispersion, so it binds large fragments too weakly. A star marks what is adsorbed. Each fragment is alone in its cell on a clean face, where a film that grows is crowded and rough. Energies are electronic, with no zero-point energy unless they say so. The slab is Ir96, with its lowest 64 atoms held, in a cell of 1.03 nm² by 27.5 Å, with a dipole correction. Its k-mesh is 2×2 shifted for structures and 3×3 shifted for energies, which are extrapolated from a Gaussian smearing of 0.2 eV. Each energy had a search for lower electronic states. rev-vdW-DF2's also tested for a magnet, and the other methods have spin only where it found one. Wavenumbers are with the slab held still, so by the reduced mass the stretch of a bond to one of its atoms is too low, by up to about half where that atom is much the lighter. Reactants and products are each at their lowest found, and apart, from runs that aren't among those timed here. Atoms count as bonded within 1.22 times the sum of their covalent radii plus 0.1 Å, and hollows of different stacking aren't told apart.", "search": "The learned potential PET-MAD began 18 scans and 40 guesses with the bonds half made, and refined the lowest, which it also tried at 24 other places. Another learned potential climbed from 32 copies of the lowest tops. DFT tried 2 of the lowest paths, and a lower one may exist. Moves between sites and conformers are taken to be faster than the step. One calculator jumped between all these structures, which is the likely cause of any warning on its trajectory's energy.", "known_errors": ["Against 15 barriers of small molecules on Ru, Rh, Ir and NiAl, derived from measurements (three are those of functionals that match molecular beams, one of them RPBE), the mean absolute error was 0.41 eV (46% of the mean size) in rev-vdW-DF2, 0.50 (55%) in r²SCAN+rVV10, 0.35 (39%) in optB88-vdW and 0.16 (18%) in RPBE. On average rev-vdW-DF2 put the 7 from the gas 0.56 eV (77%) too low, the 5 splittings on the surface 0.29 eV (31%) too low and the 3 recombinations 0.28 eV (22%) too high. In rev-vdW-DF2, 29 differences between them of over 0.2 eV (0.87 on average) were 58% off, and 86% had the right sign. So rev-vdW-DF2 missed our pass mark (0.2 eV and 25%, with differences under 50% off and 85% right in sign). RPBE met it. Trends between faces are barely tested. No measured case had a halogen, a precursor or a large ligand, or was on Mo or a silicide.", "A random 162 steps were searched again on PET-MAD alone, about three times as hard and from another seed. In rev-vdW-DF2 its top was over 0.1 eV lower (about 14% of a typical barrier) in 24, and that much higher in 11. Only 10 of the lower ones were converged saddles that lead to the products, and those were at most 0.5 eV lower.", "As a test of the program alone, VASP made r²SCAN+rVV10 single points on the same structures for 1099 steps of smaller fragments without spin. Its barriers differed from our DFT code's by a mean 0.004 eV (0.6% of their mean size), and by at most 0.03."], "outcome": "The top is a saddle that was converged on DFT's forces, with a negative curvature along its mode. DFT relaxations from its two sides gave the structures before and after it. Those could stop at 0.05 eV/Å, so either may be a shelf and no true minimum.", "top_above_the_reactants_eV": {"rev-vdW-DF2": 1.1, "r²SCAN+rVV10": 1.05, "optB88-vdW": 1.17, "RPBE": 1.17, "range": "0.12 eV, 11% of their mean size (0.12 eV without RPBE)"}, "reaction_energy_eV": {"rev-vdW-DF2": 0.47, "r²SCAN+rVV10": 0.37, "optB88-vdW": 0.5, "RPBE": 0.54, "range": "0.17 eV, 36% of their mean size (0.13 eV without RPBE)", "signs": "agree"}, "rates": {"about": "By transition-state theory, at kT/h over the highest in free energy of the top and the two sides, with no tunnelling, diffusion or count of equivalent paths. Where two fragments meet, a constant is per site, and is to be multiplied by both coverages. The adsorbate's atoms vibrate harmonically on a rigid slab, with imaginary modes and those under 50 cm⁻¹ raised to that, which understates the entropy of what is loosely bound.", "°C": [200, 300, 400], "forward": {"rev-vdW-DF2_zero_point_change_to_the_top_eV": -0.13, "rev-vdW-DF2_prefactor_over_the_top_at_300_°C_per_s": "1.1e+13", "log10_rate_constant_per_s": {"rev-vdW-DF2": [2.6, 4.5, 5.8], "r²SCAN+rVV10": [3.2, 4.9, 6.2], "optB88-vdW": [1.9, 3.9, 5.3], "RPBE": [1.9, 3.9, 5.3], "range": [1.3, 1.0, 0.9], "range_without_RPBE": [1.3, 1.0, 0.9]}}, "backward": {"rev-vdW-DF2_zero_point_change_to_the_top_eV": -0.04, "rev-vdW-DF2_prefactor_over_the_top_at_300_°C_per_s": "6.9e+12", "log10_rate_constant_per_s": {"rev-vdW-DF2": [6.5, 7.6, 8.4], "r²SCAN+rVV10": [6.0, 7.2, 8.1], "optB88-vdW": [6.2, 7.4, 8.2], "RPBE": [6.6, 7.7, 8.5], "range": [0.6, 0.5, 0.4], "range_without_RPBE": [0.5, 0.4, 0.3]}}}, "in_rev-vdW-DF2": {"apart": {"CH*": "C to 3 Ir", "C*": "C to 3 Ir", "H*": "H to 1 Ir"}, "along_the_path": {"before": {"eV_against_the_top_on_the_structures_mesh": -1.1, "parting_C1–H2_Å": 1.1, "bonded": "C to 3 Ir"}, "top": {"eV_against_the_top_on_the_structures_mesh": 0.0, "parting_C1–H2_Å": 1.53, "bonded": "C to 3 Ir; H to 1 Ir"}, "after": {"eV_against_the_top_on_the_structures_mesh": -0.38, "parting_C1–H2_Å": 2.48, "bonded": "C to 3 Ir; H to 1 Ir"}}, "at_the_top": {"bonds_to_the_slab_Å": {"C1–Ir(s)": [1.93, 1.94, 2.02], "H2–Ir(s)": [1.68]}, "bader_charge_e": -0.39, "bader_charges_e": {"C1": -0.44, "H2": 0.05}, "work_function_eV": {"clean": 5.75, "with_it": 5.65}, "d_band_centre_of_the_bonded_atoms_when_clean_eV": -2.13, "largest_move_of_a_slab_atom_Å": 0.12, "wavenumbers_cm-1": "939i 453 484 570 586 1815", "structure_Å": "C1 0.00 0.00 1.14; H2 0.00 1.40 1.75; Ir(s) -1.44 -0.73 0.08; Ir(s) 1.43 -0.74 0.08; Ir(s) -0.01 1.73 0.10"}}, "run_times": ["a search for a fragment's poses with the learned potential PET-MAD (98 atoms): 98 s on 16 vCPUs (AMD EPYC).", "a search for a step's saddles with the learned potential PET-MAD (98 atoms): 766 s on 16 vCPUs (AMD EPYC).", "rev-vdW-DF2 search for a saddle and its ends in our DFT code, with the learned potential PET-MAD choosing the steps (98 atoms): 553 s on 16 vCPUs (AMD EPYC).", "rev-vdW-DF2 relaxation of a slab in our DFT code (96 atoms): 58 s on 16 vCPUs (AMD EPYC).", "rev-vdW-DF2 single point on a slab in our DFT code, with a search for lower electronic states, 3 runs (96 to 98 atoms): 30 to 457 s each on 16 vCPUs (AMD EPYC).", "r²SCAN+rVV10 single point on a slab in our DFT code, with a search for lower electronic states, 2 runs (96 to 98 atoms): 206 to 222 s each on 16 vCPUs (AMD EPYC).", "optB88-vdW single point on a slab in our DFT code, with a search for lower electronic states, 2 runs (96 to 98 atoms): 52 to 62 s each on 16 vCPUs (AMD EPYC).", "RPBE single point on a slab in our DFT code, with a search for lower electronic states, 2 runs (96 to 98 atoms): 39 to 43 s each on 16 vCPUs (AMD EPYC).", "searches for saddles and their ends with a learned potential, and not DFT (98 atoms): 16 s on one shared H100.", "rev-vdW-DF2 force constants of an adsorbate by finite differences in our DFT code (98 atoms): 231 s on 16 vCPUs (AMD EPYC)."]}